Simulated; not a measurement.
{"formula": "NaBa2AgH6", "space_group": "Fm-3m", "property": "effective masses", "method": {"name": "r²SCAN without spin–orbit coupling or phonons, as the bare bands' conductivity masses, averaged over each edge's carriers at 300 K", "program": "The DFT code and BoltzTraP2 26.3.1", "known_error": "In our tests against HSE06 with spin–orbit coupling, r²SCAN's mean masses were 8% off for the electrons of 12 semiconductors and 13% off for the holes of nine, which were mostly too light."}, "notes": ["The distance to the next band is the least at one k-point, among the states within 0.1 eV of the edge.", "The remaining notes are on the crystal's structure and ground state.", "The gap in r²SCAN is typically 20 to 30% too narrow, by our tests."], "structure": {"cell": {"a": 8.369}, "sites": [["Na", "4a", 0, 0, 0], ["Ba", "8c", 0.25, 0.25, 0.25], ["Ag", "4b", 0.5, 0.5, 0.5], ["H", "24e", 0.26, 0, 0]], "relaxed_in": "r²SCAN", "starting_structure": "a calculated one from the Alexandria database"}, "values": {"electron_mass_mₑ": 0.54, "electron_density_of_states_mass_mₑ": 1.2, "effective_density_of_conduction_states_at_300_K_per_cm3": 3.1e+19, "conduction_bottom_at": "X", "distance_to_the_next_conduction_band_eV": 0.07, "hole_mass_mₑ": 0.39, "hole_density_of_states_mass_mₑ": 0.78, "effective_density_of_valence_states_at_300_K_per_cm3": 1.7e+19, "valence_top_at": "X", "distance_to_the_next_valence_band_eV": 1.91}, "ground_state": {"method": "r²SCAN", "program": "dft", "energy_above_hull_meV_per_atom": 48, "magnetic_order": "none"}, "run_times": {"this_property": ["r²SCAN single point with band energies, 4 runs (10 atoms, 4×4×4 k-mesh): from 7 s (bands at 70 k-points) to 13 s (bands at 80 k-points) on 4 vCPUs (Intel Xeon), summing to 36 s.", "r²SCAN single point with band energies, 2 runs (10 atoms, 4×4×4 k-mesh, bands at 320 k-points): 4 to 8 s each on 16 vCPUs.", "BoltzTraP2, band interpolation and Boltzmann transport (10 atoms, 3 bands, 188 irreducible k-points): 11 s on 4 vCPUs (Intel Xeon).", "Together these used 6.3 vCPU-minutes."]}}